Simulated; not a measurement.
{"material": "amorphous SiO₂/largely crystalline HfO₂ with an oxide layer of 75% Al and 25% Ho", "family": "dipole layers between amorphous silica and largely crystalline hafnia", "design": {"dopant": "Al", "codopant": "Ho", "share": 25}, "added_cations_1e14_per_cm2": {"Al": 5.44, "Ho": 1.81}, "method": "Learned potentials made this structure. NEP89 quenched the two films, and PET-MAD relaxed them, and then, with every mass set to 25 u, melted the middle of the stack at 5000 K, held it at 3200 K for 4.5 ps, cooled it to 1400 K in 9 ps and then to 100 K, and relaxed it. r²SCAN in our DFT code at 500 eV (PAW, Γ point, dipole correction) then relaxed it for up to 12 steps, towards 0.12 eV/Å. Atoms tagged 0 stayed where the potentials put them, and those tagged 2 moved as one body. The undoped stacks' and crystalline oxides' values were calculated beforehand in our DFT code, with the same PAW files. A threshold shift is the vacuum step of a blank, which is the same stack with a layer of HfO₂, less this stack's. The learned potential is poor for open 4f shells, so it melted Y in place of Ho, and only the DFT relaxation tells the two apart. There Ho is trivalent, with its 4f electrons held in the core, so their levels are left out of the gap.", "check_against_measurements": "This method missed its check: for six elements, differences between mean shifts were 0.32 V off, where 0.25 was allowed and predicting no change gives 0.44. That supports a large change's direction, and not its size. The other quantities are unchecked. Measured with Al alone, in other stacks: +40 mV for each 10¹⁴/cm² (Suarez-Segovia et al., IEEE Electron Device Letters), and +0.12 V for 0.56 nm of its oxide (Zheng et al., IEEE Transactions on Electron Devices, 2022). No measured shift was compared for Ho.", "limits": "There is no silicon channel, gate metal or fixed charge, and the layer was put at the interface by hand. The potentials have no explicit long-range electrostatics. PET-MAD's energies favour large dipoles more than r²SCAN's do, so it probably exaggerates differences between layers. The slab's free faces can set its gap. The melt's height is fixed by an assumed volume for each oxide, which the added thickness mostly repeats.", "note": "This is one small glass. Its step scatters from glass to glass by 0.6 to 1.2 V, depending on the layer, so only the mean of many is a prediction. A state's shares are as our DFT code divides it among the atoms, and another division would give other shares.", "caution": "Some of these results are doubtful; see the notes after them.", "zero_of_the_shifts": "The blank only adds HfO₂ to HfO₂, which should shift nothing, yet its vacuum step lies 0.26 ± 0.05 V from that of the stack with no layer, for an unknown cause. So the zero of these shifts is unsure by about that much, and those from the blank were mostly more negative than the measured ones.", "threshold_shift_of_all_cells_V": {"mean": 0.084, "standard_error": 0.072, "cells": 127, "mean_from_the_stack_with_no_layer": 0.348}, "r2SCAN": {"vacuum_step_hafnia_less_silica_eV": -0.751, "slab_gap_eV": 3.416, "highest_filled_state_shares": {"O": 0.94, "Si": 0.01, "Hf": 0.04, "Al": 0.01, "Ho": 0.0}, "lowest_empty_state_shares": {"O": 0.56, "Si": 0.42, "Hf": 0.0, "Al": 0.0, "Ho": 0.01}, "threshold_shift_V": -0.539, "largest_force_left_eV_per_angstrom": 0.073, "dopants": {"Al": {"effective_coordination_number": 4.04, "oxygen_bond_angstrom": 1.789, "share_of_its_oxygens_on_Si": 0.46, "share_of_its_oxygens_on_Hf": 0.67}, "Ho": {"effective_coordination_number": 5.68, "oxygen_bond_angstrom": 2.24, "share_of_its_oxygens_on_Si": 0.42, "share_of_its_oxygens_on_Hf": 0.58}}, "Si_O_Si_bridges": 41, "oxygens_on_one_Si": 14, "O_O_bonds": 0}, "structure_from_the_learned_potentials": {"cell_angstrom": [10.5, 10.5, 29.0], "elements": "O Si O Si O O O Si Si Si Si O O O O O O O Si O O O O O O O O Si Si O O O Si Si Si Si O O O O O Si O Si Si O O Si O O O Si Si Si O O Si O O O O O O O O O O Si Si O O Si O O O Hf Hf O O O O Hf Hf O O Hf O O O Hf Hf O Hf O O O O O O Hf Hf Hf O Hf Hf O O O O O O O O O Hf Hf Hf O O O O Hf Hf O O O Hf O O Hf O Hf Hf O Hf O O O O Hf O O O O Al O Ho O O Ho Al O O O Al O O Al O O Al O O Al", "tags": "00011100100010000111001100100010110000110000111000011111110011111011111012211122112222122111112111222211121111111112222122222211112121212212222211111111111111111111", "positions_angstrom": [[5.39, 8.342, 5.99], [2.246, 3.444, 6.074], [2.34, 6.485, 8.058], [2.84, 7.228, 11.898], [8.978, 5.332, 10.773], [6.812, 6.947, 13.069], [1.194, 2.421, 5.357], [0.856, 8.887, 6.573], [7.622, 4.608, 10.265], [4.861, 2.137, 6.689], [2.404, 6.354, 6.429], [0.125, 1.775, 7.682], [9.743, 10.1, 10.451], [1.341, 10.381, 6.135], [5.27, 7.155, 8.306], [6.27, 3.005, 6.701], [5.158, 4.375, 8.549], [3.133, 3.52, 10.302], [0.563, 0.412, 10.73], [6.36, 5.428, 10.8], [3.773, 2.955, 5.782], [7.704, 4.504, 8.585], [5.582, 8.757, 14.591], [3.36, 5.692, 11.659], [3.962, 6.274, 6.061], [1.108, 8.76, 8.17], [2.394, 7.872, 10.439], [6.443, 4.4, 7.554], [5.823, 9.786, 6.604], [7.312, 9.922, 6.015], [7.33, 0.532, 10.448], [1.628, 7.661, 5.834], [6.193, 2.178, 14.242], [6.755, 1.868, 11.203], [0.986, 2.712, 8.662], [5.941, 8.342, 9.162], [6.418, 5.698, 6.562], [5.719, 9.681, 8.233], [1.328, 0.137, 12.03], [1.777, 7.484, 13.054], [4.353, 1.982, 8.24], [0.433, 1.247, 6.178], [5.031, 0.62, 6.131], [8.786, 10.09, 6.568], [1.608, 8.159, 14.61], [5.356, 8.12, 10.601], [4.26, 7.634, 12.648], [1.553, 7.498, 9.072], [9.752, 8.802, 6.305], [9.444, 0.815, 5.716], [1.853, 4.984, 5.739], [2.554, 4.289, 11.657], [10.484, 5.181, 10.296], [4.42, 9.043, 13.537], [7.767, 3.085, 10.849], [2.623, 3.454, 13.076], [6.923, 7.821, 14.412], [4.636, 1.686, 14.732], [0.121, 3.906, 9.309], [8.699, 10.322, 8.183], [7.583, 8.506, 9.53], [6.251, 3.776, 14.032], [6.573, 1.568, 12.762], [0.316, 6.611, 9.61], [1.209, 1.586, 9.871], [2.088, 3.343, 7.673], [1.011, 4.765, 11.485], [8.257, 9.975, 9.672], [4.496, 3.123, 9.416], [5.346, 2.368, 10.562], [2.983, 9.298, 14.288], [5.295, 6.881, 6.704], [6.841, 9.38, 17.666], [7.845, 0.607, 23.639], [7.517, 9.357, 21.826], [4.815, 6.157, 19.495], [7.605, 0.767, 17.124], [0.973, 7.532, 19.932], [10.286, 0.612, 23.588], [4.988, 9.364, 21.63], [2.243, 7.559, 16.028], [10.016, 5.884, 15.98], [1.155, 4.107, 22.115], [2.594, 4.106, 23.641], [5.036, 7.612, 23.588], [8.991, 5.857, 23.215], [0.838, 4.104, 19.759], [7.845, 4.107, 23.643], [2.268, 2.357, 21.827], [9.83, 2.274, 19.46], [7.587, 7.508, 17.815], [1.48, 1.764, 14.837], [7.281, 4.212, 18.29], [6.314, 0.775, 20.052], [2.595, 0.606, 23.641], [8.316, 2.446, 18.004], [8.714, 5.578, 17.791], [6.506, 3.997, 16.581], [7.517, 2.359, 21.828], [3.74, 5.857, 23.216], [3.74, 9.356, 23.214], [6.405, 4.109, 22.116], [1.042, 4.498, 15.809], [9.974, 5.778, 19.526], [10.201, 9.335, 19.508], [2.267, 9.357, 21.826], [3.179, 5.566, 18.4], [6.188, 7.623, 20.032], [3.204, 3.364, 16.27], [0.701, 5.93, 17.863], [0.944, 0.696, 20.004], [5.802, 4.071, 19.8], [3.669, 0.494, 19.683], [3.786, 7.902, 18.94], [1.94, 4.13, 17.833], [1.154, 0.607, 22.115], [8.991, 2.358, 23.216], [10.286, 4.113, 23.585], [10.24, 2.364, 21.631], [8.804, 4.095, 19.866], [7.846, 7.607, 23.64], [1.155, 7.608, 22.113], [8.99, 9.357, 23.215], [2.595, 7.606, 23.639], [10.239, 9.366, 21.629], [10.239, 5.866, 21.629], [4.902, 2.125, 19.56], [9.372, 0.061, 16.353], [9.014, 0.372, 19.17], [2.067, 7.532, 18.018], [2.267, 5.856, 21.826], [0.883, 0.563, 16.335], [6.405, 7.607, 22.115], [9.253, 7.818, 16.753], [6.404, 0.607, 22.114], [5.458, 1.573, 17.634], [7.518, 5.856, 21.829], [10.286, 7.612, 23.586], [6.179, 6.053, 18.12], [3.74, 2.356, 23.217], [4.99, 2.363, 21.632], [5.035, 4.111, 23.588], [5.036, 0.609, 23.587], [4.989, 5.866, 21.631], [9.555, 8.886, 15.374], [7.124, 1.442, 15.355], [5.233, 9.504, 19.344], [0.08, 7.329, 14.723], [0.697, 9.562, 14.949], [2.946, 0.97, 13.249], [5.82, 6.833, 11.684], [6.914, 6.719, 15.645], [8.92, 7.693, 19.401], [2.82, 0.731, 17.079], [4.136, 1.85, 16.46], [0.713, 2.097, 17.867], [3.074, 2.791, 18.898], [2.271, 1.145, 18.832], [4.51, 10.271, 12.536], [8.15, 8.838, 14.404], [2.073, 3.436, 14.879], [8.757, 4.864, 15.004], [1.034, 9.398, 17.946], [7.026, 4.876, 15.173]]}, "structure_after_r2SCAN": {"cell_angstrom": [10.5, 10.5, 29.0], "elements": "O Si O Si O O O Si Si Si Si O O O O O O O Si O O O O O O O O Si Si O O O Si Si Si Si O O O O O Si O Si Si O O Si O O O Si Si Si O O Si O O O O O O O O O O Si Si O O Si O O O Hf Hf O O O O Hf Hf O O Hf O O O Hf Hf O Hf O O O O O O Hf Hf Hf O Hf Hf O O O O O O O O O Hf Hf Hf O O O O Hf Hf O O O Hf O O Hf O Hf Hf O Hf O O O O Hf O O O O Al O Ho O O Ho Al O O O Al O O Al O O Al O O Al", "tags": "00011100100010000111001100100010110000110000111000011111110011111011111012211122112222122111112111222211121111111112222122222211112121212212222211111111111111111111", "positions_angstrom": [[5.39, 8.342, 5.99], [2.246, 3.444, 6.074], [2.34, 6.485, 8.058], [2.968, 7.358, 11.796], [9.0, 5.333, 10.782], [7.003, 7.113, 12.915], [1.194, 2.421, 5.357], [0.856, 8.887, 6.573], [7.649, 4.617, 10.255], [4.861, 2.137, 6.689], [2.404, 6.354, 6.429], [0.125, 1.775, 7.682], [9.78, 10.125, 10.451], [1.341, 10.381, 6.135], [5.27, 7.155, 8.306], [6.27, 3.005, 6.701], [5.158, 4.375, 8.549], [3.157, 3.566, 10.246], [0.604, 0.434, 10.752], [6.384, 5.432, 10.796], [3.773, 2.955, 5.782], [7.704, 4.504, 8.585], [5.763, 8.946, 14.409], [3.42, 5.809, 11.524], [3.962, 6.274, 6.061], [1.108, 8.76, 8.17], [2.461, 7.962, 10.347], [6.443, 4.4, 7.554], [5.823, 9.786, 6.604], [7.312, 9.922, 6.015], [7.334, 0.532, 10.394], [1.628, 7.661, 5.834], [6.368, 2.372, 14.114], [6.798, 1.878, 11.137], [0.986, 2.712, 8.662], [5.941, 8.342, 9.162], [6.418, 5.698, 6.562], [5.719, 9.681, 8.233], [1.416, 0.215, 12.03], [1.892, 7.707, 12.901], [4.353, 1.982, 8.24], [0.433, 1.247, 6.178], [5.031, 0.62, 6.131], [8.786, 10.09, 6.568], [1.745, 8.394, 14.442], [5.33, 8.109, 10.581], [4.367, 7.676, 12.648], [1.553, 7.498, 9.072], [9.752, 8.802, 6.305], [9.444, 0.815, 5.716], [1.853, 4.984, 5.739], [2.633, 4.398, 11.571], [10.505, 5.183, 10.302], [4.56, 9.174, 13.391], [7.808, 3.081, 10.765], [2.809, 3.588, 12.969], [7.121, 8.036, 14.232], [4.81, 1.879, 14.567], [0.121, 3.906, 9.309], [8.699, 10.322, 8.183], [7.583, 8.504, 9.544], [6.463, 3.959, 13.818], [6.696, 1.622, 12.698], [0.329, 6.621, 9.629], [1.233, 1.595, 9.86], [2.088, 3.343, 7.673], [1.069, 4.803, 11.465], [8.291, 9.966, 9.678], [4.51, 3.125, 9.402], [5.362, 2.383, 10.551], [3.148, 9.497, 14.154], [5.295, 6.881, 6.704], [7.044, 9.649, 17.487], [8.108, 0.899, 23.392], [7.78, 9.649, 21.579], [5.042, 6.44, 19.26], [7.811, 1.03, 16.995], [1.226, 7.825, 19.695], [10.549, 0.904, 23.341], [5.251, 9.656, 21.382], [2.394, 7.749, 15.825], [10.202, 6.146, 15.784], [1.418, 4.399, 21.868], [2.857, 4.398, 23.394], [5.298, 7.904, 23.341], [9.254, 6.149, 22.968], [1.072, 4.379, 19.534], [8.108, 4.399, 23.396], [2.531, 2.649, 21.58], [10.063, 2.57, 19.241], [7.776, 7.778, 17.649], [1.692, 1.948, 14.684], [7.501, 4.486, 18.051], [6.566, 1.059, 19.79], [2.858, 0.898, 23.394], [8.547, 2.733, 17.806], [8.915, 5.862, 17.577], [6.711, 4.242, 16.355], [7.78, 2.65, 21.58], [4.002, 6.148, 22.969], [4.003, 9.648, 22.967], [6.668, 4.401, 21.869], [1.229, 4.738, 15.609], [10.188, 6.054, 19.309], [10.422, 9.601, 19.277], [2.53, 9.649, 21.579], [3.386, 5.843, 18.204], [6.44, 7.913, 19.762], [3.4, 3.599, 16.074], [0.902, 6.192, 17.648], [1.181, 0.969, 19.76], [6.041, 4.355, 19.573], [3.906, 0.792, 19.513], [4.036, 8.185, 18.675], [2.149, 4.4, 17.62], [1.417, 0.899, 21.868], [9.254, 2.65, 22.969], [10.549, 4.404, 23.338], [10.503, 2.656, 21.384], [9.03, 4.388, 19.652], [8.109, 7.899, 23.393], [1.418, 7.899, 21.866], [9.253, 9.649, 22.968], [2.858, 7.898, 23.392], [10.502, 9.658, 21.382], [10.501, 6.158, 21.382], [5.137, 2.416, 19.338], [9.546, 0.319, 16.161], [9.25, 0.647, 18.936], [2.293, 7.778, 17.818], [2.53, 6.148, 21.579], [1.062, 0.785, 16.194], [6.667, 7.899, 21.868], [9.432, 8.106, 16.573], [6.667, 0.899, 21.867], [5.667, 1.837, 17.422], [7.78, 6.148, 21.582], [10.549, 7.904, 23.338], [6.376, 6.306, 17.88], [4.003, 2.648, 22.97], [5.253, 2.655, 21.385], [5.298, 4.403, 23.34], [5.299, 0.901, 23.34], [5.251, 6.158, 21.384], [9.712, 9.162, 15.188], [7.329, 1.692, 15.219], [5.442, 9.79, 19.126], [0.205, 7.594, 14.526], [0.87, 9.805, 14.786], [3.112, 1.123, 13.111], [5.877, 6.855, 11.666], [7.145, 6.946, 15.461], [9.159, 7.958, 19.207], [3.027, 0.967, 16.914], [4.317, 2.085, 16.284], [0.93, 2.397, 17.647], [3.312, 3.07, 18.67], [2.521, 1.43, 18.64], [4.609, 10.353, 12.33], [8.325, 9.075, 14.185], [2.24, 3.626, 14.724], [8.978, 5.095, 14.791], [1.238, 9.639, 17.706], [7.248, 5.095, 14.94]]}, "notes_on_the_results": {"known_limit": "Where our DFT code holds a lanthanide's 4f shell in the core, it uses pslibrary's PAW files with an added f projector. That projector was set by agreement with VASP, so a repeat in VASP isn't wholly independent. "}, "run_times": ["melt and quench of 2 cells with the learned potential PET-MAD, 64 runs (164 atoms): 3,241 to 6,886 s each on 4 vCPUs (AMD EPYC, Intel Xeon).", "r²SCAN relaxation in our DFT code, 128 runs (164 atoms): 120 to 968 s each on 16 vCPUs (AMD EPYC, Intel Xeon).", "HSE06 single point in our DFT code, 4 runs (164 atoms): 566 to 756 s each on 16 vCPUs (AMD EPYC, Intel Xeon)."]}